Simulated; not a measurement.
{"formula": "Au4In3Sn", "space_group": "I4/mmm", "property": "Mössbauer parameters", "of": {"nucleus": "197Au"}, "method": {"name": "r²SCAN", "program": "dft", "known_error": "Those of linear gold(I) were 11 to 38% too small, and those of square-planar gold(III) up to 1.9 mm/s off, most of all where the measured one is near zero."}, "notes": ["Spin–orbit coupling is left out, which can move the gradients at and beside Au, In and Sn. In our tests it moved some heavy elements' by next to nothing, and Bi's in Bi₂Se₃ by over half.", "The line was fitted to shifts from −1.47 to +2.45 mm/s, so one outside that range may be further off."], "caution": "Some of these results are doubtful; see the notes after them.", "values": {"sites": {"Au1": {"isomer_shift_mm_per_s": null, "quadrupole_splitting_mm_per_s": -0.49, "Vzz_1e21_V_per_m2": -4.35, "asymmetry": 0.62, "Vzz_axis": "at right angles to c (towards a neighbouring Sn)"}, "Au2": {"isomer_shift_mm_per_s": null, "quadrupole_splitting_mm_per_s": -0.39, "Vzz_1e21_V_per_m2": -3.65, "asymmetry": 0, "Vzz_axis": "along c (along its bonds to In and Sn)"}}}, "structure": {"cell": {"a": 5.697, "c": 11.321}, "sites": [["Au", "4c", 0, 0.5, 0], ["Au", "4e", 0, 0, 0.2499], ["In", "2a", 0, 0, 0], ["In", "4d", 0, 0.5, 0.25], ["Sn", "2b", 0, 0, 0.5]], "relaxed_in": "r²SCAN", "starting_structure": "a calculated one from the Alexandria database"}, "ground_state": {"method": "r²SCAN", "program": "dft", "energy_above_hull_meV_per_atom": 64, "magnetic_order": "none"}, "notes_on_the_results": {"notes": ["The parameters are for atoms at rest. Velocities are for the γ ray of 77.3 keV. The splitting has the sign of eQVzz, for the ground level's tabulated quadrupole moment Q of +547 mb (Stone, IAEA, INDC(NDS)-0833, 2021). A site's number counts its element's sites in the structure's order.", "At Au1 the isomer shift comes out as +5.71 mm/s.", "At Au1, a coarser mesh of k-points changes the quadrupole splitting by 0.06 mm/s.", "At Au2 the isomer shift comes out as +5.61 mm/s.", "At Au2, a coarser mesh of k-points changes the quadrupole splitting by 0.06 mm/s.", "By Löwdin's projections in the DFT code, Au1's d orbitals hold 9.65 electrons, and dxy + dx²−y² − (dxz + dyz)/2 − dz² is +0.02, with z along the axis of Vzz; Au2's d orbitals hold 9.65 electrons, and dxy + dx²−y² − (dxz + dyz)/2 − dz² is +0.02, with z along the axis of Vzz. These counts move charge from anions to cations, so they compare only between sites with like neighbours, and to about 0.03 electron. A positive imbalance makes Vzz more positive, but uneven p orbitals, which aren't counted, often outweigh it.", "The isomer shift is against a source in Pt, from the density at the nucleus by a straight line that is fitted to the measured shifts of 12 sites. It misses those by nearly a fifth of their range, so the shift isn't given as a value.", "The remaining notes are on the crystal's structure and ground state.", "Another structure of this formula, one from the Materials Project in space group Pmm2, lies 42 meV per atom below the crystal."]}, "run_times": {"this_property": ["r²SCAN single point with electric field gradients (8 atoms, 2,000 k-points): 42 s on 4 vCPUs (Intel Xeon).", "r²SCAN single point with electric field gradients on a coarser k-mesh as a check (8 atoms, 1,024 k-points): 31 s on 4 vCPUs (Intel Xeon).", "r²SCAN single point (8 atoms, 432 k-points): 36 s on 4 vCPUs (Intel Xeon).", "Together these used 7.3 vCPU-minutes."]}}